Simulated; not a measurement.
{"formula": "CuAu", "space_group": "Pmma", "property": "band gap", "method": {"name": "HSE06, without phonons or spin–orbit coupling", "program": "dft", "known_error": "In our tests HSE06 closed several narrow gaps, of up to 0.3 eV, and an optical one of 0.75 eV. A zero can also be false where the real crystal has a lower symmetry."}, "structure": {"cell": {"a": 4.515, "b": 2.815, "c": 4.577}, "sites": [["Cu", "2e", 0.25, 0, 0.2021], ["Au", "2f", 0.25, 0.5, 0.7094]], "relaxed_in": "r²SCAN", "starting_structure": "a calculated one from the Alexandria database"}, "values": {"band_gap_eV": 0.0, "band_gap_with_spin_orbit_eV": null}, "ground_state": {"method": "r²SCAN", "program": "dft", "energy_above_hull_meV_per_atom": 0, "band_gap_eV": 0.0, "band_gap_with_spin_orbit_eV": 0.0, "magnetic_order": "none"}, "notes_on_the_results": {"notes": ["HSE06 with spin–orbit coupling wasn't run, since so plain a metal would have no gap with it either."]}, "run_times": {"this_property": ["HSE06 single point with band energies (4 atoms, 250 k-points, bands at 6 k-points): 15 s on 16 vCPUs (Intel Xeon)."]}}